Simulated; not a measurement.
{"formula": "TaVF6", "space_group": "R-3m", "property": "dielectric response", "method": {"name": "r²SCAN+U (U = 1 eV on V) finite displacements for the vibrations and the Born charges, by forces and Berry phases, and HSE06 perturbation theory for the electronic permittivity, at 0 K, in its magnetic order", "program": "dft", "known_error": "In our tests of this method on magnetic insulators in which HSE06 gave a value, most of them with a U, the electronic permittivity was typically 5% from the measured one (12 crystals, whose mean errors reached 10%), and the static one typically 7% (15, many measured at room temperature, whose mean errors reached 21%), but no tested crystal had a moment on a 4d or 5d metal."}, "notes": ["Perturbation theory here doesn't take r²SCAN with spin, so the electronic permittivity is HSE06's, on the same structure.", "The indices and the reflectance, at normal incidence, hold well below the gap and above the vibrations, and the polarisability is by Clausius and Mossotti's relation. A single permittivity is a mean over directions, and the single index and the reflectance follow from the mean electronic permittivity. The principal indices are listed lowest first, and the birefringence is their spread.", "Tensors have x along a and y in the plane of a and b, and a Born tensor is that of the atom at its site's listed position, with a row for each direction of the field.", "The listed frequencies are harmonic, at Γ and transverse, with each degenerate set given once, and a negative one is imaginary. Stability away from Γ wasn't calculated.", "The values leave out spin–orbit coupling.", "The remaining notes are on the crystal's structure and ground state.", "With spin–orbit coupling a gap in r²SCAN+U is usually too narrow, so it needn't be nearer the real one than the gap without.", "The magnetic orders were compared without spin–orbit coupling, which is strong on Ta, and can change which is lowest.", "r²SCAN+U can choose the wrong magnetic order, or give one to a crystal that really has none."], "caution": "Some of these results are doubtful; see the notes after them.", "structure": {"cell": {"a": 5.892, "c": 13.105}, "sites": [["Ta", "3a", 0, 0, 0], ["V", "3b", 0, 0, 0.5], ["F", "18h", 0.1664, 0.8336, 0.5896]], "relaxed_in": "r²SCAN+U (U = 1 eV on V)", "starting_structure": "a calculated one from the Alexandria database"}, "values": {"static_permittivity": null, "electronic_permittivity": 2.28, "ionic_permittivity": null, "refractive_index": 1.51, "principal_refractive_indices": [1.505, 1.514, 1.514], "birefringence": 0.008, "reflectance_below_the_gap": 0.041, "electronic_polarisability_Å3_per_formula_unit": 9.39, "static_permittivity_tensor": null, "electronic_permittivity_tensor": [[2.29, 0, 0], [0, 2.29, 0], [0, 0, 2.27]], "born_charges_e": [{"site": "Ta", "mean": 4.67, "tensor": [[5.03, 0, 0], [0, 5.03, 0], [0, 0, 3.95]]}, {"site": "V", "mean": 2.27, "tensor": [[2.28, 0, 0], [0, 2.28, 0], [0, 0, 2.24]]}, {"site": "F", "mean": -1.16, "tensor": [[-1.54, 0.56, -0.73], [0.56, -0.9, 0.42], [-0.9, 0.52, -1.03]]}], "infrared_active_frequencies_cm-1": [136, 171, 248, 281, 298, 504, 538], "permittivity_that_each_adds": null, "other_optical_frequencies_cm-1": [-30, -21, 197, 213, 240, 483, 662], "highest_polar_longitudinal_frequency_cm-1": 657}, "ground_state": {"method": "r²SCAN+U", "program": "dft", "energy_above_hull_meV_per_atom": 82, "magnetic_order": "ferrimagnetic"}, "notes_on_the_results": {"notes": ["The static permittivity is too unsure to count as a result. A vibration at Γ is imaginary, at 30i cm⁻¹, so in r²SCAN+U the crystal would distort, unless zero-point motion or heat holds it. The ions' response holds only at a minimum. Moving the atoms along the vibration at 30i cm⁻¹ would lower the space group to C2/m, or further, depending on how its components are combined. As calculated, the static permittivity would be 4.57 in the plane of a and b and 4.25 along c, with a mean of 4.46.", "The lowest optical vibration's kinetic energy is 100% F, and the highest one's 100% F.", "Where the gap without exact exchange is narrow or closed, as it is here, HSE06's electronic permittivity can be far off.", "The structure's symmetry forbids piezoelectricity.", "For comparison, the crystal was relaxed again and calculated wholly in PBEsol, with a U of 2.5 eV on Ta and 2.4 eV on V. Its volume there is 0.6% larger. Its gap on the k-mesh is then 1.50 eV. That gives a mean electronic permittivity of 2.54 and a static one of 4.75, with the lowest vibration at 21i cm⁻¹. That relaxation, and any run in PBEsol with phonons or Berry phases, count in this record's times, but not in its values.", "The remaining notes are on the crystal's structure and ground state.", "Another structure of this formula, one built by analogy with a form of NbVF₆, in space group P-1, lies 7 meV per atom below the crystal.", "The crystal has moments on Ta, which has no U, and in our tests on such compounds the gap in r²SCAN+U was typically a third of HSE06's."]}, "run_times": {"this_property": ["r²SCAN+U finite-difference Γ-point phonons with their ground state (8 atoms, 243 k-points, spin-polarised): 76 s on 16 vCPUs (Intel Xeon).", "r²SCAN+U single point with Berry-phase polarisation (8 atoms, 7×7×7 k-mesh, spin-polarised): 9 s on 4 vCPUs (AMD EPYC).", "r²SCAN+U single point with Berry-phase polarisation, 6 runs (8 atoms, 7×7×7 k-mesh, spin-polarised): 10 to 19 s each on 16 vCPUs (AMD EPYC), summing to 88 s.", "HSE06 single point (8 atoms, 4×4×4 k-mesh, spin-polarised): 16 s on 16 vCPUs (Intel Xeon).", "HSE06 DFPT permittivity and Born charges with their ground state (8 atoms, 4×4×4 k-mesh, further k-points of its own for the field's response, spin-polarised): 80 s on 32 vCPUs (AMD EPYC).", "PBEsol+U single point, 5 runs (8 atoms, spin-polarised): from 5 s (50 k-points, light settings) to 11 s (7×7×7 k-mesh) on 4 vCPUs (AMD EPYC), summing to 34 s.", "PBEsol+U search for the lowest filling of the orbitals, 2 runs (8 atoms, 3×3×3 k-mesh, spin-polarised, light settings): 3 to 11 s each on 4 vCPUs (AMD EPYC).", "PBEsol+U relaxation (8 atoms, 4×4×4 k-mesh, spin-polarised, 6 steps): 12 s on 4 vCPUs (AMD EPYC).", "PBEsol+U single point with band energies, 2 runs (8 atoms, 7×7×7 k-mesh, spin-polarised): 12 s (bands at 35 k-points) and 17 s (bands at 72 k-points) on 4 vCPUs (AMD EPYC).", "PBEsol+U DFPT Γ-point phonons, permittivity and Born charges with their ground state (8 atoms, 5×5×5 k-mesh, further k-points of its own for the field's response, spin-polarised): 22 s on 16 vCPUs (AMD EPYC).", "Together these used 1.7 vCPU-hours."]}}